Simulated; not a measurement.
{"material": "amorphous Si₄₄Al₂₅B₂₃Zn₈ oxide", "family": "silicate glasses and oxynitrides", "design": {"base": "Si", "second": "Al", "second_percent": 25, "third": "B", "third_percent": 23, "fourth": "Zn", "fourth_percent": 8, "nitrogen": 0}, "nominal_atomic_percent": {"Al": 9.33, "B": 8.58, "O": 62.69, "Si": 16.42, "Zn": 2.99}, "method": "One cell of this glass, which learned potentials quenched from the melt and DFT then relaxed. One cell's values scatter about the glass's. Springs kept the hot anions from pairing. So fast a quench leaves more disorder than a real glass has, and the composition may really crystallise or unmix. VASP then calculated the cells in r²SCAN+rVV10 at one k-point, without spin. A cell counts as relaxed if no force is over 0.15 eV/Å. A learned potential proposes how the ions follow a strain or a field, and directions in which it slides are pinned. That can leave one cell's modulus a fifth too high. The moduli are Voigt's averages, an upper bound. Neighbours are counted within 1.32 times the cation's usual distance to its three nearest anions, and their means are over the cations. The mean bond length averages each kind of bond's median. The formation energy is from the elements' crystals and molecules, whose runs had their own cutoff and k-meshes, with no correction. The electrons' responses are plain r²SCAN's. The spectrum is of independent electrons on a finer mesh, with the empty bands raised by HSE06's shift. Tauc's line is fitted where α is 30,000 to 200,000 per cm, and no gap is given where it ends well below the cells' lowest transitions. The index is at 633 nm, from ε∞ in a finite field, with that spectrum's dispersion.", "check_against_measurements": {"summary": "Against measurements on dense films and bulk glasses of oxides and oxynitrides, this method's mean error, and its root-mean-square error in a change, were: density 1% low and 5% (45 cases); Young's modulus 18% low and 21% (29 cases); index 1% high and 3% (34 cases); dielectric constant κ 3% low and 37% (76 cases); Tauc gap 13% low and 23% (31 cases, and 1 with no value). Over amorphous materials of all sorts, they were 1% high and 2% for 50 bond lengths, and 1% high and 13% for 53 coordination numbers. No formation energy or thermal conductivity was compared.", "properties": {"density": {"bar": "met", "least_change_taken_as_resolved": "12%"}, "Young's modulus": {"bar": "missed, with an error in a change of 21% (23% among films), against a bar of 11% and 64% for predicting no change", "least_change_taken_as_resolved": "26%"}, "refractive index": {"bar": "missed, with an error in a change of 4.1% among films, against a bar of 3.5% and 19% for predicting no change", "least_change_taken_as_resolved": "7%"}, "dielectric constant κ": {"bar": "missed, with an error in a change of 37% (45% among films), against a bar of 15% and 90% for predicting no change", "least_change_taken_as_resolved": "57%"}, "Tauc gap": {"bar": "missed, with an error in a change of 23%, against a bar of 9% and 39% for predicting no change", "least_change_taken_as_resolved": "26%"}, "mean bond length": {"bar": "missed, with an error in a change of 2.7% among films, against a bar of 2% and 22% for predicting no change", "least_change_taken_as_resolved": "4%"}, "mean coordination number": {"bar": "missed, with an error in a change of 13% (15% among films), against a bar of 10% and 69% for predicting no change", "least_change_taken_as_resolved": "17%"}}}, "atoms_in_the_cell": {"Al": 9, "B": 9, "O": 62, "Si": 16, "Zn": 3}, "density_g_per_cm3": 2.64, "youngs_modulus_gpa": 72.293, "mean_coordination": 3.892, "mean_bond_length_angstrom": 1.661, "formation_energy_ev_per_atom": -2.79, "static_dielectric_constant": 5.487, "refractive_index": 1.563, "tauc_gap_ev": 5.74, "bulk_modulus_gpa": 49.277, "shear_modulus_gpa": 28.791, "electronic_dielectric_constant": 2.411, "hse06_gap_between_levels_at_gamma_ev": 5.66, "failures": [], "structure_from_the_learned_potential": {"cubic_cell_side_angstrom": 10.825, "positions_angstrom": {"Al": [[8.123, 1.817, 2.872], [10.525, 4.083, 7.917], [8.861, 3.928, 0.333], [3.71, 4.596, 1.988], [9.523, 0.934, 7.05], [8.783, 8.7, 5.886], [3.727, 7.083, 3.976], [1.307, 6.729, 1.912], [5.46, 2.248, 8.714]], "B": [[10.061, 8.303, 9.875], [5.015, 6.726, 0.671], [1.003, 3.117, 4.065], [5.823, 8.35, 2.225], [1.158, 1.659, 0.008], [0.83, 7.631, 4.113], [2.688, 0.161, 4.769], [0.305, 10.067, 5.135], [2.36, 8.527, 7.846]], "O": [[5.984, 1.178, 10.028], [1.34, 0.141, 5.111], [4.801, 2.843, 4.594], [8.407, 0.365, 8.231], [1.62, 7.34, 0.378], [0.719, 6.667, 5.096], [0.381, 3.156, 2.854], [2.33, 3.164, 4.254], [0.133, 1.149, 7.979], [4.182, 7.374, 10.655], [8.826, 8.554, 1.639], [8.478, 3.554, 2.224], [1.397, 8.314, 6.921], [9.57, 7.185, 10.196], [2.641, 5.241, 9.924], [10.737, 1.304, 0.266], [9.766, 7.695, 6.843], [0.218, 3.049, 5.158], [4.822, 5.47, 1.052], [0.358, 5.595, 7.421], [9.895, 10.357, 5.831], [7.829, 10.614, 0.306], [1.957, 1.11, 9.826], [10.469, 4.523, 0.717], [2.472, 7.529, 8.743], [8.99, 4.66, 4.647], [3.75, 7.126, 5.676], [1.416, 3.361, 8.373], [10.509, 9.436, 9.588], [3.21, 9.601, 7.955], [8.486, 2.103, 4.571], [6.933, 8.404, 9.261], [6.682, 1.58, 1.878], [8.595, 8.166, 4.248], [5.254, 6.985, 7.777], [8.348, 6.155, 2.523], [8.262, 2.336, 10.726], [4.815, 7.993, 3.018], [3.958, 3.096, 8.955], [9.404, 2.914, 6.859], [3.291, 5.148, 7.402], [1.729, 2.782, 0.592], [0.396, 8.944, 4.396], [6.552, 9.48, 2.392], [4.096, 5.299, 3.646], [6.568, 4.554, 3.645], [1.937, 5.036, 1.882], [2.119, 7.472, 3.327], [6.648, 3.537, 8.474], [7.238, 8.5, 6.704], [2.711, 1.308, 7.285], [5.187, 0.659, 7.709], [9.249, 4.182, 9.103], [7.603, 6.072, 8.103], [5.416, 5.091, 5.938], [3.915, 2.912, 2.155], [6.128, 7.487, 1.128], [3.113, 0.799, 3.628], [10.706, 7.162, 2.854], [8.78, 0.194, 2.728], [3.681, 10.519, 5.58], [7.563, 5.107, 10.573]], "Si": [[8.107, 4.751, 3.273], [4.405, 6.117, 6.724], [2.719, 6.866, 10.146], [7.665, 4.683, 8.957], [1.59, 1.639, 8.363], [0.36, 7.013, 6.65], [6.802, 7.501, 7.904], [5.233, 4.407, 4.508], [8.004, 9.967, 1.823], [2.906, 4.243, 8.674], [3.585, 2.342, 3.603], [9.426, 3.21, 5.242], [3.764, 0.072, 7.16], [0.852, 3.811, 1.446], [9.104, 7.545, 2.896], [7.098, 1.333, 0.35]], "Zn": [[6.769, 10.332, 8.768], [7.707, 7.167, 10.712], [9.655, 0.376, 9.838]]}}, "structure_relaxed_by_dft": {"cubic_cell_side_angstrom": 10.754, "positions_angstrom": {"Al": [[8.1, 1.81, 2.875], [10.455, 4.076, 7.895], [8.815, 3.9, 0.311], [3.725, 4.569, 1.985], [9.418, 0.957, 6.955], [8.672, 8.671, 5.833], [3.705, 7.053, 3.983], [1.295, 6.669, 1.897], [5.418, 2.21, 8.659]], "B": [[10.017, 8.231, 9.814], [4.991, 6.714, 0.676], [1.033, 3.084, 4.06], [5.804, 8.327, 2.248], [1.149, 1.63, 10.722], [0.819, 7.568, 4.092], [2.667, 0.127, 4.706], [0.266, 10.015, 5.056], [2.334, 8.491, 7.8]], "O": [[5.893, 1.152, 9.99], [1.315, 0.145, 5.026], [4.813, 2.798, 4.597], [8.31, 0.383, 8.138], [1.572, 7.3, 0.363], [0.72, 6.622, 5.097], [0.428, 3.075, 2.835], [2.359, 3.095, 4.264], [0.13, 1.117, 7.834], [4.134, 7.355, 10.605], [8.809, 8.508, 1.606], [8.454, 3.517, 2.212], [1.337, 8.33, 6.899], [9.541, 7.099, 10.116], [2.625, 5.2, 9.871], [10.644, 1.317, 0.23], [9.65, 7.672, 6.797], [0.233, 3.105, 5.148], [4.823, 5.449, 1.05], [0.337, 5.601, 7.436], [9.779, 10.311, 5.741], [7.776, 10.545, 0.304], [1.93, 1.058, 9.713], [10.415, 4.498, 0.734], [2.46, 7.446, 8.645], [8.929, 4.689, 4.607], [3.714, 7.109, 5.683], [1.388, 3.328, 8.317], [10.431, 9.381, 9.536], [3.199, 9.55, 7.94], [8.456, 2.106, 4.576], [6.914, 8.344, 9.21], [6.641, 1.552, 1.915], [8.503, 8.102, 4.205], [5.204, 6.909, 7.802], [8.266, 6.122, 2.448], [8.175, 2.322, 10.655], [4.799, 7.958, 3.037], [3.921, 3.048, 8.908], [9.331, 2.951, 6.837], [3.246, 5.079, 7.333], [1.747, 2.747, 0.55], [0.361, 8.88, 4.335], [6.554, 9.443, 2.432], [4.068, 5.265, 3.651], [6.52, 4.516, 3.605], [1.955, 4.989, 1.875], [2.108, 7.415, 3.307], [6.598, 3.494, 8.404], [7.121, 8.449, 6.638], [2.709, 1.307, 7.182], [5.177, 0.643, 7.63], [9.189, 4.14, 9.092], [7.569, 6.014, 8.015], [5.408, 5.083, 5.92], [3.94, 2.888, 2.143], [6.096, 7.49, 1.125], [3.138, 0.755, 3.576], [10.628, 7.055, 2.853], [8.8, 0.216, 2.704], [3.639, 10.376, 5.529], [7.489, 5.076, 10.514]], "Si": [[8.049, 4.73, 3.225], [4.363, 6.077, 6.712], [2.686, 6.829, 10.072], [7.601, 4.644, 8.899], [1.572, 1.611, 8.255], [0.328, 7.003, 6.635], [6.752, 7.44, 7.856], [5.211, 4.375, 4.504], [7.993, 9.918, 1.821], [2.873, 4.197, 8.624], [3.613, 2.293, 3.582], [9.371, 3.252, 5.225], [3.75, 0.056, 7.091], [0.875, 3.762, 1.434], [9.043, 7.488, 2.862], [7.02, 1.321, 0.369]], "Zn": [[6.693, 10.247, 8.684], [7.687, 7.126, 10.671], [9.543, 0.377, 9.754]]}}, "run_times": ["melt and quench on the learned potential PET-MAD-S 1.6 (with VASP's single points, to correct its pressure), 6 runs (99 to 102 atoms): 5,423 to 7,865 s each on 4 vCPUs (AMD EPYC).", "r²SCAN+rVV10 relaxation in VASP, 6 runs (99 to 102 atoms): 409 to 2,547 s each on 16 vCPUs (AMD EPYC, Intel Xeon).", "r²SCAN response to a field in VASP, 4 runs (99 to 102 atoms): 625 to 1,656 s each on 16 vCPUs (AMD EPYC, Intel Xeon).", "r²SCAN response to a field in VASP (again, by damped steps, as the Born charges had missed their sum rule), 2 runs (99 to 102 atoms): 1,829 to 2,831 s each on 16 vCPUs (AMD EPYC).", "r²SCAN+rVV10 force constants in VASP, 4 runs (99 to 102 atoms): 774 to 1,216 s each on 16 vCPUs (AMD EPYC, Intel Xeon).", "r²SCAN+rVV10 elastic constants in VASP, 6 runs (99 to 102 atoms): 857 to 2,034 s each on 16 vCPUs (AMD EPYC, Intel Xeon).", "HSE06 levels in VASP, 4 runs (99 to 102 atoms): 92 to 166 s each on 16 vCPUs (AMD EPYC, Intel Xeon).", "r²SCAN optical spectrum in VASP, 4 runs (99 to 102 atoms): 375 to 897 s each on 16 vCPUs (AMD EPYC)."]}